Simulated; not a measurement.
{"formula": "K8CaTe6", "space_group": "I-42m", "property": "optical response and colour of a metal", "method": {"name": "r²SCAN+rVV10", "program": "dft", "known_error": "In our tests on 21 metals, its reflectance near 633 nm missed the measured one by 4 percentage points in the median, but by 19 to 28 in copper, TiN and AuAl₂, and in an earlier test by 38 in VN."}, "notes": ["The spectrum is that of independent particles, without local fields or spin–orbit coupling. The free electrons' damping isn't calculated, but taken as 0.1 eV. The transitions between bands are smeared by 0.1 eV, and their lifetimes, which would smooth peaks and dips, are left out.", "A reflectance is a flat surface's at normal incidence, and the colour is that of its mirror reflection in daylight. They and ε are means over polarisations. The film is free-standing and has that mean ε, and the sunlight is AM1.5G. The sphere is far smaller than the wavelength, and a value for a range is a mean over photon energy. The dip is the lowest clear local minimum from 390 to 750 nm, and its place is only rough.", "The lowest plasmon is taken as the first energy at which ε₁ rises through zero with an ε₂ under 2, or under 5 if that zero is sharp. The strongest peak of energy loss can lie far higher."], "caution": "Some of these results are doubtful; see the notes after them.", "structure": {"cell": {"a": 13.376, "c": 6.107}, "sites": [["K", "16j", 0.0892, 0.2743, 0.265], ["Ca", "2a", 0, 0, 0], ["Te", "4c", 0, 0.5, 0], ["Te", "8i", 0.148, 0.148, 0.7726]], "relaxed_in": "r²SCAN+rVV10", "starting_structure": "a calculated one from the Materials Project"}, "values": {"unscreened_plasma_energy_of_free_electrons_eV": 2.13, "least_unscreened_plasma_energy_over_polarisations_eV": 0.26, "polarisation_of_plasmon_and_onset": "along c", "lowest_plasmon_eV": 1.88, "interband_onset_eV": null, "width_of_clear_window_above_plasmon_eV": 1.8, "reflectance_percent": {"450 nm": 14, "550 nm": 10, "633 nm": 11, "650 nm": 15}, "permittivity_at_633_nm": {"ε1": 3.3, "ε2": 0.08}, "dip_in_reflectance": {"wavelength_nm": 600, "reflectance_percent": 10}, "interband_ε2": {"0.5 eV": 1.2, "0.75 eV": 0.4, "1 eV": 0.13, "1.25 eV": 0.05, "1.5 eV": 0.03, "2 eV": 0.02, "3 eV": 0.09, "5 eV": 6.4}, "colour_CIELAB": {"L*": 39, "a*": 4, "b*": -8, "C*": 9}, "sunlight_absorbed_by_an_opaque_piece_percent": 74, "daylight_through_a_10_nm_film_percent": 97, "width_of_hyperbolic_range_eV": 1.53, "absorption_of_a_small_sphere_in_water_um2_per_um3": {"400 to 700 nm": 0.56, "700 to 1350 nm": 15}, "mean_interband_ε2_from_800_to_2500_nm": 0.27}, "ground_state": {"method": "r²SCAN+rVV10", "program": "dft", "energy_above_hull_meV_per_atom": 11, "magnetic_order": "none"}, "notes_on_the_results": {"notes": ["The free electrons' plasma energy is 2.13 eV (0.3 across c and 3.7 along c). The plasmon is given for light polarised along c, where the crystal conducts best. With the transitions between bands, the lowest plasmon lies at 1.88 eV, where that polarisation's ε₁ rises through zero and ε₂, with the free electrons' part, is 0.23. By axis, the lowest plasmons are: none under 8 eV across c and 1.88 eV along c.", "Up to 8 eV, the mean ε₂ of the transitions between bands has a local peak of 7.0 at 5.2 eV. For light polarised along c, the ε₂ of the transitions between bands is already over 1 at 0.3 eV, the lowest energy that is looked at, so no onset is given. But it falls under 1 higher up. Counting only energies below 5 eV, it stays there longest from 0.65 eV, and that stretch ends at 3.68 eV. It stays under 1 from the plasmon up to 3.68 eV, which is a clear window of 1.80 eV.", "At 633 nm, depending on the polarisation, it reflects 14% across c and 5% along c, a contrast of 8 points by the unrounded values.", "Between 0.5 and 5 eV, a small sphere of it in water absorbs with its most prominent peak at 1.43 eV, where its cross-section for each volume is 94 μm² per μm³ and ε is −3.5 + 0.53i for the polarisation that absorbs most. The sphere's plasmon needs ε₁ near −3.5 and a small ε₂.", "From 0.3 eV, the lowest energy that is looked at, to 1.83 eV the crystal is hyperbolic: ε₁ is negative for one polarisation and positive for another, and in both larger in size than ε₂. The loss matters least at 1.07 eV, where ε is 4.1 + 0.04i across c and −9.6 + 1.3i along c. Its upper end is set by the negative ε₁, and just beyond it ε is −0.22 + 0.25i along c.", "Its free electrons move almost only along one direction. Such a metal often opens a gap by a Peierls distortion, which needs a larger cell or less symmetry than the relaxation allows.", "The remaining notes are on the crystal's structure and ground state.", "Spin–orbit coupling takes the ground state's density of states at the Fermi level from 0.28 to 0.00 per eV per atom."]}, "run_times": {"this_property": ["r²SCAN+rVV10 single point with independent-particle optics (15 atoms, 81 k-points, 238 bands, k·p interpolation between the k-points): 7.2 min on 4 vCPUs (Intel Xeon)."]}}